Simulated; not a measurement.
{"formula": "Ba2PdUS6", "space_group": "C2/m", "property": "band gap", "method": {"name": "HSE06, without phonons or spin–orbit coupling, but for the values that name the coupling", "program": "dft", "known_error": "In our three tests on gaps that end in an empty f level, HSE06 without spin–orbit coupling lay 0 to 1.1 eV above the measured optical gap."}, "notes": ["The change that spin–orbit coupling makes to the gap is from HSE06 made self-consistent with it.", "Coordinates of k are in the reciprocal axes of the conventional cell."], "values": {"band_gap_eV": 1.2, "gap_type": "indirect", "valence_top_at": "zone-boundary point k = (1, 0, 0)", "conduction_bottom_at": "zone-boundary point k = (0, 0, 0.5)", "least_direct_gap_eV": 1.42, "least_direct_gap_at": "zone-boundary point k = (0, 0, 0.5)", "band_gap_with_spin_orbit_eV": 1.13, "least_direct_gap_with_spin_orbit_eV": 1.37}, "structure": {"cell": {"a": 12.768, "b": 6.751, "c": 6.924, "beta": 124.03}, "sites": [["Ba", "4i", 0.2564, 0, 0.7397], ["Pd", "2a", 0, 0, 0], ["U", "2d", 0, 0.5, 0.5], ["S", "4i", 0.2688, 0, 0.2015], ["S", "8j", 0.0364, 0.2388, 0.2768]], "relaxed_in": "r²SCAN+rVV10", "starting_structure": "a calculated one from the Alexandria database"}, "ground_state": {"method": "r²SCAN+rVV10", "program": "dft", "energy_above_hull_meV_per_atom": 63, "band_gap_eV": 0.54, "band_gap_with_spin_orbit_eV": 0.44, "magnetic_order": "none"}, "notes_on_the_results": {"notes": ["The coupling changes the ground state's gap by at most a third, and on average narrows its direct gaps by under a third of the least one, so the bands are taken not to be inverted by it."]}, "run_times": {"this_property": ["HSE06 single point with band energies, 3 runs (10 atoms): from 50 s (3×3×3 k-mesh, bands at 6 k-points) to 96 s (4×4×4 k-mesh, bands at 1 k-point) on 16 vCPUs (Intel Xeon), summing to 3.8 min.", "HSE06+SOC single point with band energies (10 atoms, 48 k-points, bands at 2 k-points): 12 min on 16 vCPUs (Intel Xeon).", "Together these used 4.2 vCPU-hours."]}}